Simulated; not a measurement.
{"formula": "Hf2V2O8(SO4)", "space_group": "Cc", "property": "relaxed structure and formation energy", "method": {"name": "r²SCAN", "program": "dft", "known_error": "On oxides and halides in our tests, it missed measured formation enthalpies by 0.07 eV per atom and volumes by 1% on average. Its competing phases and elements may have used any of our builds. Put on one zero, their energies agreed within 0.13 meV per atom in nine of ten, but about one magnetic run in fifty ended in another state."}, "notes": ["A learned potential took the relaxation's first steps, and DFT finished it. No distortion of lower symmetry was looked for, except any that an order of spins or orbitals brings, so the crystal may be unstable against one.", "The values with spin–orbit coupling rest on a further run, with no atom moved. All the others leave it out.", "The hull is built from a list of measured and predicted phases of these elements, in the same method. Most of those were relaxed by a learned potential and then loosely by DFT, which in a few left the potential's cell as it was.", "In our tests the cohesive energies of 22 transition metals missed by 0.4 eV per atom on average, and a compound carries its elements' errors in proportion.", "A label such as Hf1 counts that element's sites, in the structure's order.", "Our list of phases has no other structure of this formula, so none was compared.", "In our tests on thirteen oxides of pentavalent V, the gap in r²SCAN was from 13% narrower than the measured one to 30% wider, and more often wider."], "structure": {"cell": {"a": 15.86, "b": 9.116, "c": 9.53, "beta": 124.81}, "sites": [["Hf", "4a", 0, 0.2456, 0], ["Hf", "4a", 0.2198, 0.2494, 0.6469], ["V", "4a", 0.1067, 0.4635, 0.8246], ["V", "4a", 0.2494, 0.1043, 0.3223], ["S", "4a", 0.4705, 0.3866, 0.8273], ["O", "4a", 0.0263, 0.3563, 0.8482], ["O", "4a", 0.0369, 0.4168, 0.1585], ["O", "4a", 0.0588, 0.1818, 0.4835], ["O", "4a", 0.1437, 0.1591, 0.1342], ["O", "4a", 0.1795, 0.3561, 0.7879], ["O", "4a", 0.1853, 0.4374, 0.5039], ["O", "4a", 0.2311, 0.1301, 0.4796], ["O", "4a", 0.2688, 0.0772, 0.8088], ["O", "4a", 0.3491, 0.2103, 0.3621], ["O", "4a", 0.3765, 0.309, 0.7848], ["O", "4a", 0.461, 0.4584, 0.3587], ["O", "4a", 0.4809, 0.3761, 0.6843]], "relaxed_in": "r²SCAN", "before_relaxation": {"source": "a guess, made by putting other elements into another crystal's structure, and relaxing or resizing it with learned potentials", "space_group": "Cc", "cell": {"a": 15.922, "b": 9.179, "c": 9.515, "beta": 125.11}, "sites": [["Hf", "4a", 0, 0.2448, 0], ["Hf", "4a", 0.2221, 0.2519, 0.6475], ["V", "4a", 0.1067, 0.4646, 0.8215], ["V", "4a", 0.2531, 0.103, 0.3268], ["S", "4a", 0.4712, 0.3876, 0.8258], ["O", "4a", 0.0324, 0.3539, 0.8555], ["O", "4a", 0.0317, 0.4184, 0.1531], ["O", "4a", 0.0616, 0.1831, 0.4761], ["O", "4a", 0.1443, 0.167, 0.1468], ["O", "4a", 0.1806, 0.3616, 0.783], ["O", "4a", 0.1877, 0.4335, 0.4994], ["O", "4a", 0.246, 0.1317, 0.4969], ["O", "4a", 0.2624, 0.0802, 0.8045], ["O", "4a", 0.3513, 0.2028, 0.3508], ["O", "4a", 0.3782, 0.317, 0.7934], ["O", "4a", 0.468, 0.4576, 0.3605], ["O", "4a", 0.4734, 0.3737, 0.6748]]}}, "values": {"formation_energy_eV_per_atom": -2.719, "energy_above_hull_meV_per_atom": 0, "cohesive_energy_eV_per_atom": 6.2, "band_gap_eV": 3.46, "gap_is_direct": false, "least_direct_gap_eV": 3.54, "density_g_per_cm3": 4.01, "volume_Å3_per_atom": 16.64, "magnetic_order": "none", "formation_energy_with_spin_orbit_eV_per_atom": -2.718, "band_gap_with_spin_orbit_eV": 3.45, "least_direct_gap_with_spin_orbit_eV": 3.53, "dimensions_of_bonding": 3, "is_polar": true, "nearest_neighbours_Å": {"S–O": 1.47, "V–O": 1.69, "Hf–O": 1.99}, "neighbours": {"Hf1 and Hf2": "6 O at 1.99 to 2.24 Å [HfO₆ octahedron, uneven bonds, angles 83 to 100°]", "V1 and V2": "4 O at 1.69 to 1.72 Å [VO₄ tetrahedron]", "S": "4 O (2 at 1.47 and 2 at 1.48 Å)", "O1, O2, O4, O5, O6, O7, O8 and O9": "1 V at 1.69 to 1.72 Å and 1 Hf at 1.99 to 2.06 Å (V–O–Hf 144 to 161°)", "O3, O10, O11 and O12": "1 S at 1.47 to 1.48 Å and 1 Hf at 2.11 to 2.24 Å (S–O–Hf 152 to 159°)"}, "shortest_distances_of_other_pairs_Å": {"Hf–V": 3.54}, "lowest_mixture_of_other_formulas": [{"formula": "HfV2O7", "space_group": "Pa-3", "share_of_atoms": 0.588, "formation_energy_eV_per_atom": -2.916, "structure_is_from": "the Materials Project"}, {"formula": "Hf(SO4)2", "space_group": "Pnma", "share_of_atoms": 0.324, "formation_energy_eV_per_atom": -2.056, "structure_is_by_analogy": true}, {"formula": "HfO2", "space_group": "P2_1/c", "share_of_atoms": 0.088, "formation_energy_eV_per_atom": -3.802, "structure_is_from": "the Materials Project"}], "energy_above_that_mixture_meV_per_atom": -3}, "notes_on_the_results": {"notes": ["Through its 6 O, each Hf shares corners with 4 V and 2 S. Through its 4 O, each V shares corners with 4 Hf. Through its 4 O, S shares corners with 4 Hf.", "The formation energy is relative to hcp Hf, bcc V, orthorhombic S₈ and O₂ molecules.", "The relaxed crystal is itself among the listed phases, one built by analogy with a form of Hf₂P₂SO₁₂.", "No moments survive from a start with parallel spins.", "The band gap is indirect, from Γ to the zone-boundary point k = (0.5, 0.5, 0). The least direct gap lies at a point near k = (0.08, 0.61, 0). Here k is in the reciprocal axes of the conventional cell."]}, "run_times": {"relaxation_and_ground_state": ["The learned potential PET-OMat, first guess at the structure, which DFT may not use (34 atoms): 18 s on 4 vCPUs (AMD EPYC).", "r²SCAN single point, 2 runs (34 atoms): 19 s (16 k-points, spin-polarised) and 24 s (72 k-points) on 16 vCPUs (AMD EPYC).", "r²SCAN single point (34 atoms, 16 k-points): 25 s on 4 vCPUs (AMD EPYC).", "r²SCAN relaxation (34 atoms, 16 k-points, 7 steps): 23 s on 16 vCPUs (AMD EPYC).", "r²SCAN single point with band energies, 2 runs (34 atoms, 16 k-points): 41 s (bands at 66 k-points) and 45 s (bands at 53 k-points) on 16 vCPUs (AMD EPYC).", "r²SCAN+SOC single point with band energies (34 atoms, 16 k-points, bands at 12 k-points): 43 s on 16 vCPUs (AMD EPYC).", "Together these used 55 vCPU-minutes."]}}